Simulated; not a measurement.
{"formula": "NaSnAsSe3", "space_group": "P2_1/m", "property": "orbital make-up of the electronic states", "method": {"name": "r²SCAN+rVV10, with Löwdin's projections of the states", "program": "our DFT code", "known_error": "In our tests on 61 crystals, our DFT code and VASP agreed within 0.05 eV on a centre and 1 point on a share nine times in ten, but another choice of orbitals often changes a share by 10 to 60% of itself, and typically moves a centre by 0.1 eV, or by 0.3 for an early metal's d and 0.7 for a metal's p."}, "notes": ["Our DFT code projects the states on free atoms' orbitals, made orthogonal by Löwdin's method, and our own script averages over energy, so counts and shares are approximate.", "A shell's centre is the mean energy of the middle 80% of its filled states, over all its element's atoms, and its marks are the means around their 10% and 90% points. Its count includes its share of the bonds, so a formally empty shell has one too.", "Energies are from the valence-band top, and states are counted down to −17 eV. A shell may have gaps between its marks, so its centre is a mean and needn't be a level. Weight in a distant band can pull a mark far out, and the centre too.", "The shares of the highest filled and the lowest empty state are means over any states that are degenerate with them. Those within 0.3 eV can differ, since a flatter band nearby can outweigh that state.", "The rest of the states lies in shells that aren't named, such as most elements' outer s, or in no orbital, as between the atoms. Most metals' empty p shells aren't projected on, so their neighbours' counts and shares take in part of that weight.", "These states are calculated without spin–orbit coupling, which would split Se 4p and Sn 5p."], "caution": "The crystal's structure or ground state is in some doubt; see the notes after the results.", "structure": {"cell": {"a": 7.256, "b": 3.999, "c": 10.218, "beta": 91.09}, "sites": [["Na", "2e", 0.0728, 0.25, 0.1597], ["Sn", "2e", 0.7562, 0.25, 0.4916], ["As", "2e", 0.4598, 0.25, 0.8429], ["Se", "2e", 0.094, 0.25, 0.6617], ["Se", "2e", 0.4236, 0.25, 0.3036], ["Se", "2e", 0.7195, 0.25, -0.0016]], "relaxed_in": "r²SCAN+rVV10", "starting_structure": "a calculated one from the Alexandria database"}, "values": {"filled_shells": {"Sn 5s": {"electrons_per_atom": 1.8, "centre_eV": -5.9, "lower_mark_eV": -9.0, "upper_mark_eV": -0.7}, "Sn 5p": {"electrons_per_atom": 1.8, "centre_eV": null, "lower_mark_eV": null, "upper_mark_eV": -1.8}, "As 4s": {"electrons_per_atom": 1.9, "centre_eV": -10.6, "lower_mark_eV": -14.7, "upper_mark_eV": -2.6}, "As 4p": {"electrons_per_atom": 2.7, "centre_eV": null, "lower_mark_eV": null, "upper_mark_eV": -2.1}, "Se 4p": {"electrons_per_atom": 4.6, "centre_eV": -2.99, "lower_mark_eV": -6.0, "upper_mark_eV": -1.1}}, "shares_within_0.3_eV_of_the_valence_band_top_percent": {"Se 4p": 61, "Sn 5s": 20, "As 4p": 8, "As 4s": 3, "Sn 5p": 3, "the rest": 5}, "shares_within_0.3_eV_of_the_conduction_band_bottom_percent": {"As 4p": 39, "Se 4p": 26, "Sn 5p": 11, "Sn 5s": 8, "the rest": 16}, "shares_of_the_highest_filled_state_percent": {"Se 4p": 64, "Sn 5s": 23, "As 4s": 5, "As 4p": 3, "Sn 5p": 1, "the rest": 5}, "shares_of_the_lowest_empty_state_percent": {"As 4p": 41, "Se 4p": 20, "Sn 5p": 15, "Sn 5s": 10, "the rest": 15}}, "ground_state": {"method": "r²SCAN+rVV10", "program": "our DFT code", "energy_above_hull_meV_per_atom": 64, "magnetic_order": "none"}, "notes_on_the_results": {"notes": ["Part of Sn 5p lies far down, among the s bands, which pull its lower mark down to −13.0 eV, and can pull its centre too, which comes out at −4.41 eV, so neither is given as a value.", "Part of As 4p lies far down, among the s bands, which pull its lower mark down to −10.8 eV, and can pull its centre too, which comes out at −4.63 eV, so neither is given as a value.", "The remaining notes are on the crystal's structure and ground state.", "The crystal's relaxation moved far from the starting structure.", "The crystal's strongest bonds, judged by their lengths, formed layers before its relaxation, and now form a three-dimensional network.", "In r²SCAN+rVV10, a gap as narrow as this crystal's is often half the real one, or less."]}, "run_times": {"this_property": ["Our DFT code, r²SCAN+rVV10 single point with density of states (12 atoms, 96 k-points, 672-point k-mesh for the density of states): 52 s on 16 vCPUs (Intel Xeon)."]}}